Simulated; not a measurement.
{"formula": "TiRu", "space_group": "Pm-3m", "property": "relaxed structure and ground state", "method": {"name": "PBEsol", "program": "VASP 6.6.1", "in_general": "The crystal is relaxed with density functional theory in VASP, a plane-wave PAW code, using PBEsol, a GGA functional, with spin. DFT starts from a learned potential's guess (PET-MAD or PET-OMat) where that lies near the starting structure, and from the starting structure too where the guess goes far. A few collinear magnetic orders are tried wherever a moment survives, and the relaxation keeps the starting symmetry unless such an order lowers it. All this is at 0 K, for perfectly ordered crystals, without zero-point energy, spin–orbit coupling, a Hubbard U or long-range dispersion forces. VASP gives the energies, forces and stresses, and our own optimiser moves the atoms and the cell, with the stress corrected for the finite cutoff."}, "structure": {"cell": {"a": 3.046}, "sites": [["Ti", "1a", 0, 0, 0], ["Ru", "1b", 0.5, 0.5, 0.5]], "relaxed_in": "PBEsol", "starting_structure": "a measured one from the Crystallography Open Database", "before_relaxation": {"space_group": "Pm-3m", "cell": {"a": 3.07}, "sites": [["Ti", "1a", 0, 0, 0], ["Ru", "1b", 0.5, 0.5, 0.5]]}}, "values": {"volume_Å3_per_atom": 14.13, "density_g_per_cm3": 8.75, "formation_energy_eV_per_atom": -0.75, "band_gap_eV": 0.0, "magnetic_order": "none"}, "measured": ["Measured at an unlisted temperature: a = 3.070 Å (Russian Metallurgy, page 155, 1973; COD 1537946). The relaxed volume is 2.3% smaller."], "notes_on_the_results": {"notes": ["Relaxed TiRu: space group Pm-3m, 2 atoms in the primitive cell, 14.13 Å³ per atom, 8.75 g/cm³", "Neighbours: Ti has 8 Ru at 2.64 Å and 6 Ti at 3.05 Å. Ru has 8 Ti at 2.64 Å and 6 Ru at 3.05 Å.", "Formation energy: −0.750 eV per atom, from ω-Ti (space group P6/mmm; PBEsol puts this form 14 meV per atom lower than hcp Ti) and hcp Ru (space group P6_3/mmc).", "Magnetism: no moments. No lower state came from starting with parallel spins.", "Band gap (PBEsol): none, so it is a metal. Its electrons could fill whole bands, but these overlap the next by at least 1.67 eV. The density of states at the Fermi level, averaged over about 0.1 eV, is 0.25 per eV per atom."]}, "run_times": {"this_calculation": ["VASP, PBEsol single point, 3 runs (2 atoms, light settings): from 6 s (1,372 k-points) to 12 s (1,372 k-points, spin-polarised) on 16 vCPUs (AMD EPYC), summing to 29 s.", "The learned potential PET-OMat, finite-difference Hessian to precondition DFT's relaxation, 2 runs (2 atoms): 11 to 12 s each on 4 vCPUs (AMD EPYC).", "VASP, PBEsol relaxation, 2 runs (2 atoms, 3 steps): 22 s (1,458 k-points) and 35 s (4,000 k-points) on 16 vCPUs (AMD EPYC).", "VASP, PBEsol single point with band energies (2 atoms, 1,458 k-points, bands at 140 k-points): 14 s on 16 vCPUs (AMD EPYC).", "Together these used 28 vCPU-minutes."]}}